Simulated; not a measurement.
{"step": "H in the O vacancy + H on a nearby anion → the vacancy + H₂, in a cell of charge +2", "site": "a vacancy of O", "place": "3.8 Å into the ZnO from interface 1, ZnO(11-20) under amorphous Al₂O₃", "stack": "amorphous Al₂O₃ on ZnO(11-20)", "series": ["the reactions of one O vacancy (at O96, a vacancy of O) in a stack of amorphous Al₂O₃ on ZnO(11-20), by the reagent", "the step H in the O vacancy + H on a nearby anion → the vacancy + H₂, in a cell of charge +2, at the O vacancy of ZnO in a stack of amorphous Al₂O₃ on ZnO(11-20), by its depth at interface 1, ZnO(11-20) under amorphous Al₂O₃"], "model": "The clean cell has 253 atoms and is 11.2 × 10.4 Å in the plane. It repeats 13 Å of ZnO and 12 Å of amorphous Al₂O₃, with no vacuum. The periodic stack has 13 Å of ZnO(11-20), at its own lattice, and 12 Å of amorphous Al₂O₃, with two abrupt interfaces and no hydrogen. The glass was melted and quenched between the crystal's faces, with springs to keep the crystal whole, on the learned potential NEP89, and then annealed on the learned potential PET-MAD, while a restraint kept the layers from polarising along the normal. This one was chosen from 8 that r²SCAN relaxed, by their energies, gaps, built-in fields and odd coordinations. r²SCAN aged it by keeping whichever of 210 local disturbances lowered it without ordering the glass further, and relaxed its atoms and its period. One that lowered it by 0.3 eV, at rough settings, wasn't kept. It is one model of many possible local structures. The disorder of so small a cell leaves a built-in field of about 0.7 V/nm in the film, in HSE06, which shifts its levels with depth.", "method": "Plane-wave PAW DFT in our DFT code, with waves that fade out about a cutoff of 510 eV and end at 561, the one k-point (¼, ¼, ¼) and 0.01 eV of Gaussian smearing. A model of springs sketched routes for this step, with its possible partners and the sides from which they meet. A learned potential followed those, and proposed 4 routes. The meta-GGA r²SCAN took a single point at each one's top, and relaxed the ends of each, with all atoms free in a fixed lattice. It ran a climbing-image nudged elastic band of five inner images on 3 of them, and the one with about the lowest top is given, with a preference for the named bonds and for low ends. The screened hybrid HSE06 then relaxed that route's ends and band again. The values in the double range-separated hybrid HISS are single points on HSE06's structures. A charge's periodic images are removed by this study's own solution of Komsa and Pasquarello's model for layered dielectrics. A band edge is the bulk's in the same functional, lined up by the potential in its layer. Every functional's start, top and end were solved with a search for lower electronic states. This is one step at one site of one model, and another mechanism can be lower. The energies have no vibrations, tunnelling or temperature.", "known_errors": "Against 10 measured activation energies of H₂'s reaction with dangling bonds and of the H's loss, with zero-point terms, HSE06 was 0.35 eV off on average (16% of their size). That missed our marks, but beat predicting no change between like cases. The others' mean misses were: HISS 0.36 eV (17%), r²SCAN 0.39 eV (18%). At the Si and Ge of a channel, its barriers counted from H₂ in the gas were on average 0.33 eV too low (21%), and its energies to free an H atom 0.48 eV too high (18%). Some of the measured barriers count from H₂ dissolved in the oxide, which could move that first error by 0.1 eV (6%) either way. Those are all in Si, SiGe, SiC or SiO₂, and no other material's, passivant's or step's energy was checked. In 162 cases drawn at random, a wider search from another seed found a top over 0.1 eV lower in r²SCAN for 11, by up to 1.05 eV (65% of its barrier). In 124 cases, VASP's r²SCAN barrier on the same structures differed by 0.01 eV on average (0.9%).", "notes": ["The two paths differ in whether Zn48–H254 changes, so some of the functionals' spread may come from that."], "conventions": "The reaction energy is the end's less the start's. Each is this route's own local minimum, with the reactants or the products side by side, and their lowest form can lie well under it. Atoms keep their numbers in the clean stack, but for added ones and the site's own H, which follow those, and z runs across the layers. Each near atom is given in one periodic image, so a bond may cross the cell's edge. An IAO charge is an atom's charge in our DFT code's intrinsic atomic orbitals. This thin cell's gap is wider than the bulk's, so it can hold a carrier on atoms that it would leave in a thick layer.", "bonds_in_HSE06": {"broken": ["Zn42–H254", "Zn60–O206", "O100–H255", "Al133–O222", "Al151–O194"], "formed": ["Zn60–O100", "H254–H255"]}, "barrier_eV": {"HSE06": 2.23, "HISS": 2.22, "r²SCAN": 2.09}, "reverse_barrier_eV": {"HSE06": 0.54, "HISS": 0.62, "r²SCAN": 0.54}, "reaction_energy_eV": {"HSE06": 1.69, "HISS": 1.61, "r²SCAN": 1.55}, "agreement_of_the_functionals": {"spread_of_the_barrier": "0.14 eV, or 6% of HSE06's barrier", "all_give_the_reaction_energy_one_sign": true}, "paths": {"HSE06": {"distance_along_it_angstrom": [0.0, 0.85, 1.69, 2.58, 3.34, 4.53, 5.77], "uncorrected_energy_eV": [0.0, 0.08, 0.6, 1.31, 2.16, 1.7, 1.66], "lengths_angstrom": {"Zn34–H254": [2.64, 2.62, 2.74, 2.97, 3.35, 2.78, 2.43], "Zn42–H254": [1.85, 1.86, 2.15, 2.35, 2.35, 2.51, 3.19], "Zn48–H254": [1.97, 1.95, 1.92, 2.03, 2.39, 2.5, 2.47], "Zn52–H254": [2.01, 2.05, 1.87, 1.79, 1.99, 2.38, 2.4], "Zn60–O100": [3.31, 3.34, 3.11, 2.51, 2.22, 2.08, 2.07], "Zn60–O206": [2.04, 2.09, 2.38, 2.93, 3.16, 3.32, 3.33], "O100–H255": [0.99, 0.98, 0.96, 0.97, 1.36, 2.36, 3.17], "Al133–O222": [2.01, 2.1, 2.27, 2.31, 2.29, 2.31, 2.31], "Al151–O194": [2.11, 2.61, 2.76, 2.84, 2.89, 2.98, 3.0], "H254–H255": [2.96, 2.92, 2.44, 1.73, 0.94, 0.76, 0.75]}}, "r²SCAN": {"distance_along_it_angstrom": [0.0, 0.91, 1.66, 2.64, 3.34, 4.49, 5.68], "uncorrected_energy_eV": [0.0, 0.12, 0.59, 1.32, 2.02, 1.56, 1.51], "lengths_angstrom": {"Zn34–H254": [2.7, 2.73, 2.73, 2.97, 3.33, 2.81, 2.45], "Zn42–H254": [1.82, 1.92, 2.31, 2.45, 2.4, 2.56, 3.14], "Zn48–H254": [1.92, 1.88, 1.82, 2.02, 2.36, 2.47, 2.46], "Zn52–H254": [1.98, 1.93, 1.81, 1.75, 1.94, 2.32, 2.39], "Zn60–O100": [3.32, 3.33, 3.1, 2.44, 2.21, 2.08, 2.06], "Zn60–O206": [2.03, 2.09, 2.37, 2.95, 3.14, 3.3, 3.32], "O100–H255": [1.0, 0.98, 0.97, 0.98, 1.36, 2.32, 3.11], "Al133–O222": [2.02, 2.16, 2.31, 2.36, 2.33, 2.34, 2.35], "Al151–O194": [2.13, 2.63, 2.76, 2.84, 2.88, 2.97, 2.99], "H254–H255": [2.93, 2.8, 2.49, 1.69, 0.95, 0.76, 0.76]}}}, "hydrogen's_vibrations_in_r²SCAN": {"moving_atoms_with_all_others_held": ["H254", "H255"], "harmonic_modes_per_cm": {"start": [616, 840, 926, 1012, 1051, 3024], "top": ["689i", 505, 641, 1193, 1336, 1705], "end": [236, 262, 314, 367, 412, 4158]}, "zero_point_energy_to_add_eV": {"barrier": {"H": -0.13, "D": -0.092}, "reverse_barrier": {"H": -0.023, "D": -0.016}, "reaction_energy": {"H": -0.107, "D": -0.075}}}, "rates": {"about": "Estimates as (kT/h) exp(−barrier/kT), with any zero-point term above, and with no entropy or tunnelling. They are for atoms that already lie as at that end, so the supply of a reactant isn't in them. A barrier under 0.15 eV has none, nor has a path with no top between its ends, or an end that is held or that lies over a dip. The isotope ratio is from the harmonic partition functions of the modes above. An error of 0.1 eV is a factor of 18 at 125 °C, and of 6 at 400 °C.", "forward at 125 °C": {"log10_per_second": {"HSE06": -13.7, "HISS": -13.5, "r²SCAN": -11.9}, "spread_in_decades": 1.8, "rate_over_that_with_D_for_every_moving_H": 3.1}, "forward at 400 °C": {"log10_per_second": {"HSE06": -2.6, "HISS": -2.5, "r²SCAN": -1.5}, "spread_in_decades": 1.1, "rate_over_that_with_D_for_every_moving_H": 2.1}, "reverse at 125 °C": {"log10_per_second": {"HSE06": 6.4, "HISS": 5.4, "r²SCAN": 6.4}, "spread_in_decades": 1.0, "rate_over_that_with_D_for_every_moving_H": 2.5}, "reverse at 400 °C": {"log10_per_second": {"HSE06": 9.3, "HISS": 8.7, "r²SCAN": 9.3}, "spread_in_decades": 0.6, "rate_over_that_with_D_for_every_moving_H": 2.2}}, "electrons_in_HSE06": {"gap of ZnO, eV": 2.52, "start": {"iao_charges": {"H254": -0.63, "H255": 0.35, "Zn52": 1.44, "Zn42": 1.42, "Zn48": 1.42, "Zn34": 1.42, "O100": -1.16}, "localised orbitals over the valence edge of ZnO": [{"eV": 4.36, "spin": "both", "filling": 0.0, "largest_shares": {"Zn34": 0.07, "H254": 0.06, "Zn52": 0.04, "O77": 0.03}}]}, "top": {"iao_charges": {"H254": -0.35, "H255": 0.15, "Zn52": 1.45, "Zn42": 1.43, "Zn48": 1.43, "Zn34": 1.42, "O100": -1.28}, "localised orbitals over the valence edge of ZnO": [{"eV": 4.14, "spin": "both", "filling": 0.0, "largest_shares": {"Zn34": 0.07, "Zn42": 0.05, "H254": 0.04, "O66": 0.03}}]}, "end": {"iao_charges": {"H254": 0.01, "H255": -0.04, "Zn52": 1.46, "Zn42": 1.42, "Zn48": 1.43, "Zn34": 1.43, "O100": -1.42}, "localised orbitals over the valence edge of ZnO": [{"eV": 3.95, "spin": "both", "filling": 0.0, "largest_shares": {"H255": 0.07, "Zn42": 0.06, "H254": 0.04, "O83": 0.03}}]}}, "ends_in_HSE06": {"start": [{"atom": "H254", "bonds_angstrom": {"Zn42": 1.848}}, {"atom": "H255", "bonds_angstrom": {"O100": 0.994}}, {"atom": "Zn52", "bonds_angstrom": {"O110": 1.943, "O105": 1.989, "O203": 2.03}, "bond_angles_degrees": [103.4, 112.0, 118.0]}, {"atom": "Zn42", "bonds_angstrom": {"H254": 1.848, "O75": 1.929, "O83": 1.932, "O100": 2.011}, "bond_angles_degrees": [98.8, 106.3, 108.3, 109.9, 114.5, 117.7]}, {"atom": "Zn48", "bonds_angstrom": {"O98": 1.926, "O71": 1.93, "O86": 1.942}, "bond_angles_degrees": [110.2, 111.9, 113.8]}, {"atom": "Zn34", "bonds_angstrom": {"O77": 1.89, "O74": 1.896, "O66": 1.906}, "bond_angles_degrees": [115.3, 117.0, 119.0]}, {"atom": "O100", "bonds_angstrom": {"H255": 0.994, "Zn42": 2.011, "Zn50": 2.012, "Zn56": 2.043}, "bond_angles_degrees": [94.3, 103.4, 108.8, 112.8, 114.1, 122.6]}], "end": [{"atom": "H254", "bonds_angstrom": {"H255": 0.755}}, {"atom": "H255", "bonds_angstrom": {"H254": 0.755}}, {"atom": "Zn52", "bonds_angstrom": {"O110": 1.894, "O105": 1.958, "O203": 1.971}, "bond_angles_degrees": [112.6, 116.4, 130.8]}, {"atom": "Zn42", "bonds_angstrom": {"O100": 1.885, "O83": 1.89, "O75": 1.91}, "bond_angles_degrees": [113.9, 117.4, 125.8]}, {"atom": "Zn48", "bonds_angstrom": {"O98": 1.883, "O71": 1.889, "O86": 1.894}, "bond_angles_degrees": [118.4, 118.9, 121.9]}, {"atom": "Zn34", "bonds_angstrom": {"O77": 1.882, "O74": 1.897, "O66": 1.9}, "bond_angles_degrees": [117.5, 119.0, 120.7]}, {"atom": "O100", "bonds_angstrom": {"Zn42": 1.885, "Zn56": 1.974, "Zn50": 2.003, "Zn60": 2.068}, "bond_angles_degrees": [95.5, 106.6, 107.8, 108.8, 115.5, 120.8]}]}, "near_atoms_in_HSE06_angstrom": {"start": {"H255": [-1.08, 0.79, 0.94], "H254": [1.1, 0.12, -0.95], "O100": [-1.55, 0.18, 0.31], "Zn42": [-0.56, 0.85, -1.3], "Zn60": [-0.28, 1.2, 3.19], "Zn56": [-1.53, -1.85, 0.52], "Zn52": [2.11, 0.76, 0.67], "O203": [1.38, 0.16, 2.46], "Zn48": [1.2, -1.83, -1.21], "O86": [-0.66, -2.41, -1.16], "O250": [-0.39, 2.26, 1.55], "Zn62": [1.32, -1.82, 2.15], "O83": [-0.61, 2.78, -1.29], "O75": [-1.52, 0.18, -2.84], "O98": [2.12, -2.4, 0.38], "Zn50": [-3.46, 0.82, 0.38], "O110": [2.23, 2.66, 0.32], "Zn55": [-1.55, 3.33, 0.45], "O187": [-1.73, -0.13, 3.44], "O105": [3.97, 0.11, 0.37], "Zn61": [1.22, 3.24, 1.93], "Zn34": [2.34, 0.94, -3.12], "O71": [2.13, -2.36, -2.82], "Al133": [2.62, 0.64, 3.75], "O66": [2.18, 2.82, -2.87], "O77": [1.22, 0.2, -4.46], "O194": [2.32, 2.48, 3.48], "Zn41": [-0.62, -4.42, -1.21], "O74": [4.05, 0.17, -2.83], "Zn51": [2.2, -4.4, 0.34], "Zn53": [4.07, 3.3, 0.48], "O87": [1.26, -5.03, -1.25], "O206": [-0.19, 2.88, 4.35], "Zn58": [4.98, 0.62, 1.98], "Zn33": [2.17, -4.38, -2.89], "Zn29": [1.23, 3.48, -4.52], "Zn37": [4.07, 3.45, -2.82], "Zn20": [2.16, 0.83, -6.13], "Al151": [1.4, 3.48, 5.1], "O222": [4.2, 1.32, 4.78], "Zn28": [5.03, 0.81, -4.48]}, "top, those over 0.1 Å from the start": {"H255": [0.0, 0.0, 0.0], "H254": [0.86, 0.02, -0.4], "O100": [-1.32, 0.07, 0.34], "Zn42": [-1.02, 1.06, -1.34], "Zn60": [-0.53, 0.84, 2.27], "Zn56": [-1.52, -1.94, 0.46], "Zn52": [2.27, 0.81, 0.75], "O203": [1.33, 0.05, 2.34], "Zn48": [1.24, -2.19, -1.25], "O250": [-0.38, 2.59, 1.66], "Zn62": [1.34, -1.91, 2.07], "O83": [-0.62, 2.89, -1.33], "O98": [2.2, -2.49, 0.35], "Zn50": [-3.34, 0.74, 0.44], "O187": [-1.72, -0.21, 3.38], "Zn61": [1.32, 3.25, 2.08], "Zn34": [2.41, 0.96, -3.21], "Al133": [2.52, 0.57, 3.66], "O194": [2.61, 2.27, 3.16], "Zn51": [2.27, -4.51, 0.37], "O206": [-0.04, 3.07, 4.45], "Al151": [1.32, 3.69, 5.32], "O222": [4.31, 1.3, 4.87]}, "end, those over 0.1 Å from the start": {"H255": [1.26, 0.13, -1.17], "H254": [1.99, -0.04, -1.1], "O100": [-1.5, 0.07, 0.39], "Zn42": [-1.03, 0.98, -1.19], "Zn60": [-0.57, 0.74, 2.11], "Zn52": [2.43, 1.01, 1.01], "O203": [1.32, 0.03, 2.31], "Zn48": [1.25, -2.39, -1.29], "O86": [-0.64, -2.48, -1.23], "O250": [-0.39, 2.54, 1.63], "Zn62": [1.35, -1.92, 2.03], "O98": [2.2, -2.52, 0.33], "Zn50": [-3.38, 0.74, 0.45], "O110": [2.28, 2.78, 0.34], "O187": [-1.72, -0.22, 3.39], "Zn61": [1.22, 3.27, 2.2], "Zn34": [2.42, 0.99, -3.26], "O71": [2.2, -2.45, -2.92], "Al133": [2.49, 0.53, 3.68], "O194": [2.62, 2.21, 3.1], "Zn41": [-0.64, -4.52, -1.25], "Zn51": [2.28, -4.55, 0.39], "O206": [0.01, 3.11, 4.38], "Zn58": [5.06, 0.6, 2.06], "Zn33": [2.23, -4.48, -2.97], "Al151": [1.32, 3.73, 5.34], "O222": [4.31, 1.29, 4.89]}}, "other_routes_in_r²SCAN": ["Its top lies 0.00 eV over the given one's.", "Its top lies 0.04 eV under the given one's."], "run_times": ["r²SCAN relaxation in our DFT code (253 atoms): 73 s on 16 vCPUs (AMD EPYC).", "r²SCAN single point with a search for lower states in our DFT code, 4 runs (253 to 254 atoms): 106 to 249 s each on 16 vCPUs (AMD EPYC, Intel Xeon 6975P-C, Intel Xeon Platinum 8488C).", "sketches of the reaction's routes from a model of springs: 5 s on 2 vCPUs (Intel Xeon).", "searches for saddles and their ends with a learned potential, and not DFT (254 atoms): 39 s on one shared H100.", "r²SCAN single point in our DFT code, 4 runs (254 atoms): 50 to 62 s each on 16 vCPUs (AMD EPYC, Intel Xeon).", "r²SCAN relaxation of a reaction's end in our DFT code, 8 runs (254 atoms): 73 to 394 s each on 16 vCPUs (AMD EPYC, Intel Xeon, Intel Xeon 6975P-C).", "r²SCAN elastic band in our DFT code, 3 runs (254 atoms): 721 to 1,101 s each on 16 vCPUs (AMD EPYC, AMD EPYC 9755, Intel Xeon 6975P-C).", "HSE06 relaxation in our DFT code (253 atoms): 286 s on 16 vCPUs (AMD EPYC).", "HSE06 single point with a search for lower states in our DFT code (253 atoms): 45 s on one H200.", "HSE06 relaxation of a reaction's end in our DFT code, 2 runs (254 atoms): 516 to 526 s each on 16 vCPUs (AMD EPYC 9755).", "HSE06 elastic band in our DFT code (254 atoms): 2,780 s on 32 vCPUs (Intel Xeon).", "HSE06 single point with a search for lower states in our DFT code, 3 runs (254 atoms): 562 to 1,277 s each on 32 vCPUs (AMD EPYC, Intel Xeon).", "HISS single point with a search for lower states in our DFT code, 3 runs (254 atoms): 639 to 767 s each on 32 vCPUs (AMD EPYC).", "HISS single point with a search for lower states in our DFT code (253 atoms): 56 s on one H200.", "r²SCAN displacements of hydrogen in our DFT code, 3 runs (254 atoms): 264 to 1,040 s each on 16 vCPUs (AMD EPYC, Intel Xeon)."]}